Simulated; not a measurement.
{"conductor": "WSi2 (C11b)", "space_group": "I4/mmm (139)", "shape": "a free-standing (110) film", "atoms_in_the_bare_cut's_repeat": "W5Si10", "cover_on_the_upper_face": "F", "nominal_thickness_nm_at_r²SCAN's_lattice": 1.14, "series": ["The (110) films of WSi2 (C11b), with F on the upper face", "Covers on the 1.14 nm (110) film of WSi2 (C11b)"], "about": "The ballistic conductance counts the channels that are open along the current, with the atoms at rest. It's the most that this perfect periodic structure could pass, with ideal contacts, and isn't a resistivity: a real line conducts far less once it's longer than a mean free path, and roughness can scatter its surface's states most.", "method": "Plane-wave PAW DFT in VASP, in r²SCAN, PBEsol, RPBE and PBEsol+SOC, at 450 eV, with the datasets F, Si and W_sv, about 13 Å of vacuum and no dipole correction. The structure is r²SCAN's, and in PBEsol and RPBE it's scaled evenly to that method's own bulk volume, without being relaxed again. PBEsol+SOC adds spin–orbit coupling to PBEsol's converged potential, without further self-consistency. The self-consistent run, which gives the work function, has a Gaussian smearing of 0.06 eV, and k-points that span 60 Å or more. In its fixed potential we took the bands and their slopes at 208 k-points in r²SCAN. Our own script then continued each level linearly across its cell of that mesh, found the chemical potential at 300 K, and averaged the number of open channels over the electrons' energies. The bulk's values are calculated likewise, along the same direction. The nominal thickness is that of a layer that holds the conductor's atoms at the bulk's mean volume for an atom. The adsorption energy is over the bare film and half of a molecule of F2, at 0 K and with no zero-point energy, so a negative one binds. 1 fΩ m² is 10⁻¹⁵ Ω m², and one quantum is 77.5 µS.", "structure_found_by": "It's a flat cut through the crystal. It keeps r²SCAN's bulk lattice along its plane, in the shortest repeat. PBEsol relaxed all its atoms, both as cut and from a shaken start with no symmetry. The shaken one ended no lower, to within 6 meV, so r²SCAN then relaxed the other. Longer repeats and other packings weren't searched, so it needn't be the lowest form, and a real film might reconstruct or break up. One F atom in each repeat was then set on the upper face at 6 places in turn, and the whole film was shaken and relaxed in PBEsol. Those ended up to 0.21 eV apart, and r²SCAN relaxed the lowest, in any symmetry that it nearly had and that cost it no energy. It did the same for the next that was over 0.02 eV higher, and this is the lower of the two. Other coverages, other orders and starts beneath the face weren't tried. The cover has one atom in each repeat of the bare film, or 5.6 per nm². It's perfectly ordered, so it changes the bands but scatters nothing. Its atoms lie 4.5 Å apart, in rows that are 3.9 Å apart and run at 0° to [1-1-1] and 60° to [1-10]. r²SCAN's relaxation has 0.1 eV of smearing, and k-points that span 40 Å or more. With those it also tried a start with parallel moments and one with mixed signs. The cell is 0.004 eV lower with moments, so it was relaxed again with them, and the other methods start from those. Each method's final run also started from larger moments, whose state is taken, with no further relaxation, if it's over 3 meV lower. Another magnetic order may be lower still.", "tests": "Our sums gave free electrons' exact conductance within 1% in one, two and three dimensions, but they can miscount at a node or a small gap, usually upwards, unless the mesh there is very fine. Several metals' bulk conductances are within about 1% of those that a second code, our DFT code, gave by another method, and CoSi's and CuAl2's within 3%. A finer mesh moved most tested bulks' by at most about 1%. In seven films, of Cu, Ru, Mo, NiAl, MoP, CoSi and NbAs, a cutoff of 600 eV, 5 Å more vacuum, denser k-points or a finer mesh for the bands moved r²SCAN's conductance by at most 1.1%, its excess energy by 0.4% and its work function by 0.03 eV (0.7%). ", "lab_check": "The conductance hasn't been checked against measurements. The work functions missed our check, on 24 clean faces of ten elements, in films of 1.5 nm or more, against Derry, Kern and Worth's recommended values (as arXiv:1902.07811 quotes them). On average r²SCAN's were 0.28 eV (5.9%) off, PBEsol's 0.20 eV (4.2%) and RPBE's 0.41 eV (8.7%), mostly too low, where our mark was 5%. Their changes between faces were 38 to 43% off, against a mark of 35%, though about 89% had the right sign.", "doubts": ["Some of these results are doubtful; see the notes after them."], "results": {"r²SCAN": {"ballistic_conductance_along": {"[1-1-1]": {"in_quanta_of_2e2_over_h_per_nm_of_width": 6.28, "per_area_of_the_cross_section_per_fOhm_m2": 0.428, "the_bulk's_per_fOhm_m2": 0.152, "over_the_bulk's": 2.81, "over_the_bare_film's": 1.06, "quanta_with_the_chemical_potential_shifted_by_eV": {"-0.2": 5.38, "-0.1": 6.82, "+0.1": 5.47, "+0.2": 4.91}, "percent_in_the_up_spin": 52, "conductivity_over_the_bulk's_if_all_states_had_one_lifetime": 1.48}, "[1-10]": {"in_quanta_of_2e2_over_h_per_nm_of_width": 5.46, "per_area_of_the_cross_section_per_fOhm_m2": 0.372, "the_bulk's_per_fOhm_m2": 0.131, "over_the_bulk's": 2.84, "over_the_bare_film's": 0.888, "quanta_with_the_chemical_potential_shifted_by_eV": {"-0.2": 4.69, "-0.1": 6.25, "+0.1": 5.19, "+0.2": 5.23}, "percent_in_the_up_spin": 53, "conductivity_over_the_bulk's_if_all_states_had_one_lifetime": 1.59}}, "density_of_states_at_the_chemical_potential_per_eV_and_atom_of_the_conductor": 0.448, "the_bulk's_density_of_states": 0.0638, "mean_of_the_two_faces'_work_functions_eV": 5.19, "adsorption_energy_eV_per_atom": -3.78, "moments_in_the_atoms'_spheres_muB": {"least": 0.0, "most": 0.14, "sum": 0.21}}, "PBEsol": {"lengths_scaled_by": 0.9988, "ballistic_conductance_along": {"[1-1-1]": {"in_quanta_of_2e2_over_h_per_nm_of_width": 7.23, "per_area_of_the_cross_section_per_fOhm_m2": 0.494, "the_bulk's_per_fOhm_m2": 0.168, "over_the_bulk's": 2.94, "over_the_bare_film's": 1.1, "quanta_with_the_chemical_potential_shifted_by_eV": {"-0.2": 5.8, "-0.1": 6.94, "+0.1": 6.03, "+0.2": 5.45}, "conductivity_over_the_bulk's_if_all_states_had_one_lifetime": 1.4}, "[1-10]": {"in_quanta_of_2e2_over_h_per_nm_of_width": 6.43, "per_area_of_the_cross_section_per_fOhm_m2": 0.439, "the_bulk's_per_fOhm_m2": 0.138, "over_the_bulk's": 3.19, "over_the_bare_film's": 0.927, "quanta_with_the_chemical_potential_shifted_by_eV": {"-0.2": 4.99, "-0.1": 6.27, "+0.1": 5.71, "+0.2": 6.16}, "conductivity_over_the_bulk's_if_all_states_had_one_lifetime": 1.58}}, "density_of_states_at_the_chemical_potential_per_eV_and_atom_of_the_conductor": 0.608, "the_bulk's_density_of_states": 0.073, "mean_of_the_two_faces'_work_functions_eV": 5.2, "adsorption_energy_eV_per_atom": -3.67, "moments_in_the_atoms'_spheres_muB": "none"}, "RPBE": {"lengths_scaled_by": 1.0097, "ballistic_conductance_along": {"[1-1-1]": {"in_quanta_of_2e2_over_h_per_nm_of_width": 7.26, "per_area_of_the_cross_section_per_fOhm_m2": 0.491, "the_bulk's_per_fOhm_m2": 0.159, "over_the_bulk's": 3.08, "over_the_bare_film's": 1.16, "quanta_with_the_chemical_potential_shifted_by_eV": {"-0.2": 5.65, "-0.1": 6.65, "+0.1": 6.11, "+0.2": 5.25}, "conductivity_over_the_bulk's_if_all_states_had_one_lifetime": 1.41}, "[1-10]": {"in_quanta_of_2e2_over_h_per_nm_of_width": 6.09, "per_area_of_the_cross_section_per_fOhm_m2": 0.412, "the_bulk's_per_fOhm_m2": 0.133, "over_the_bulk's": 3.1, "over_the_bare_film's": 0.941, "quanta_with_the_chemical_potential_shifted_by_eV": {"-0.2": 4.89, "-0.1": 5.75, "+0.1": 5.54, "+0.2": 5.9}, "conductivity_over_the_bulk's_if_all_states_had_one_lifetime": 1.46}}, "density_of_states_at_the_chemical_potential_per_eV_and_atom_of_the_conductor": 0.639, "the_bulk's_density_of_states": 0.0739, "mean_of_the_two_faces'_work_functions_eV": 5.07, "adsorption_energy_eV_per_atom": -3.46, "moments_in_the_atoms'_spheres_muB": "none"}, "PBEsol+SOC": {"lengths_scaled_by": 0.9988, "ballistic_conductance_along": {"[1-1-1]": {"in_quanta_of_2e2_over_h_per_nm_of_width": 6.39, "per_area_of_the_cross_section_per_fOhm_m2": 0.436, "the_bulk's_per_fOhm_m2": 0.164, "over_the_bulk's": 2.66, "over_the_bare_film's": 1.08, "quanta_with_the_chemical_potential_shifted_by_eV": {"-0.2": 5.78, "-0.1": 6.07, "+0.1": 5.54, "+0.2": 5.37}, "conductivity_over_the_bulk's_if_all_states_had_one_lifetime": 1.24}, "[1-10]": {"in_quanta_of_2e2_over_h_per_nm_of_width": 5.45, "per_area_of_the_cross_section_per_fOhm_m2": 0.372, "the_bulk's_per_fOhm_m2": 0.132, "over_the_bulk's": 2.82, "over_the_bare_film's": 0.871, "quanta_with_the_chemical_potential_shifted_by_eV": {"-0.2": 5.24, "-0.1": 5.62, "+0.1": 5.26, "+0.2": 5.54}, "conductivity_over_the_bulk's_if_all_states_had_one_lifetime": 1.35}}, "density_of_states_at_the_chemical_potential_per_eV_and_atom_of_the_conductor": 0.548, "the_bulk's_density_of_states": 0.073}}, "agreement_on_the_conductance_per_area": {"[1-1-1]": {"range_across_methods_as_percent_of_their_mean": 14, "it_is": "above the bulk's in every method"}, "[1-10]": {"range_across_methods_as_percent_of_their_mean": 17, "it_is": "above the bulk's in every method"}}, "inside_the_film": {"about": "In r²SCAN. The shares of the conductance along [1-1-1] weigh each state by its projections on the atoms' spheres, which favour d orbitals.", "layers": 5, "spacings_of_the_top_layers_in_the_bulk_and_here_A": [[2.273, 2.264], [2.273, 2.282], [2.273, 2.273]], "the_cover": {"atoms_per_nm2": 5.6, "height_over_the_conductor's_highest_atom_A": 1.94, "bonds_within_1.25_times_its_shortest_A": {"W": [1.94]}, "percent_of_the_conductance": 5.2}, "percent_of_the_conductance_by_layer_from_the_top": [["WSi2", 34.8], ["WSi2", 10.4], ["WSi2", 9.3], ["WSi2", 10.3], ["WSi2", 30.1]]}, "structure_in_r²SCAN": {"repeat_A": [[4.5148, 0.0, 0.0], [2.227, 3.9273, 0.0]], "currents'_directions": {"[1-1-1]": [1.0, 0.0, 0.0], "[1-10]": [0.503, -0.864, 0.0]}, "atoms_A": [["Si", 4.442, 2.584, 7.46], ["Si", 2.266, 1.317, 7.46], ["W", -0.017, -0.013, 7.606], ["Si", 1.1, 0.637, 9.738], ["Si", 5.609, 3.264, 9.738], ["W", 3.354, 1.951, 9.79], ["Si", 4.479, 2.606, 12.023], ["Si", 2.23, 1.296, 12.023], ["W", -0.017, -0.013, 12.04], ["Si", 1.098, 0.636, 14.319], ["Si", 5.61, 3.265, 14.319], ["W", 3.354, 1.951, 14.296], ["Si", 4.446, 2.587, 16.557], ["Si", 2.262, 1.315, 16.557], ["W", -0.017, -0.013, 16.61], ["F", -0.017, -0.013, 18.549]], "their_moments_muB": [0.0, 0.0, 0.13, 0.0, 0.0, 0.03, 0.0, 0.0, 0.01, 0.0, 0.0, 0.01, 0.0, 0.0, 0.02, 0.0]}, "notes_on_the_results": {"doubts": ["It has moments in r²SCAN, unlike the bulk in these runs. r²SCAN tends to overestimate a metal's moments, so they may be too large or spurious.", "The methods differ by over half on the largest moment, which is part of their spread."]}, "run_times": ["r²SCAN relaxation of a bulk crystal, in VASP, 2 runs (3 atoms): 59 to 133 s each on 16 vCPUs (AMD EPYC, Intel Xeon).", "r²SCAN bands of a bulk crystal, in VASP (3 atoms): 1,541 s on 32 vCPUs (Intel Xeon).", "PBEsol relaxation of a bulk crystal, in VASP, 2 runs (3 atoms): 16 to 63 s each on 16 vCPUs (AMD EPYC, Intel Xeon).", "PBEsol bands of a bulk crystal, in VASP (3 atoms): 377 s on 32 vCPUs (Intel Xeon).", "RPBE relaxation of a bulk crystal, in VASP, 2 runs (3 atoms): 25 to 100 s each on 16 vCPUs (AMD EPYC, Intel Xeon).", "RPBE bands of a bulk crystal, in VASP (3 atoms): 729 s on 32 vCPUs (AMD EPYC).", "PBEsol bands with spin–orbit coupling of a bulk crystal, in VASP (3 atoms): 2,118 s on 32 vCPUs (Intel Xeon).", "PBEsol relaxation of a film, in VASP, 10 runs (15 to 16 atoms): 125 to 2,697 s each on 16 vCPUs (AMD EPYC, Intel Xeon).", "r²SCAN relaxation of a film, in VASP, 4 runs (15 to 16 atoms): 542 to 1,573 s each on 16 vCPUs (AMD EPYC).", "r²SCAN single point of a film, in VASP, 8 runs (15 to 16 atoms): 421 to 3,313 s each on 16 vCPUs (AMD EPYC, Intel Xeon).", "r²SCAN bands of a film, in VASP, 2 runs (15 to 16 atoms): 1,863 to 4,926 s each on 16 vCPUs (AMD EPYC, Intel Xeon).", "r²SCAN single point of a bulk crystal, in VASP (3 atoms): 194 s on 16 vCPUs (AMD EPYC).", "PBEsol bands of a film, in VASP, 2 runs (15 to 16 atoms): 1,379 to 2,074 s each on 16 vCPUs (AMD EPYC, Intel Xeon).", "PBEsol single point of a bulk crystal, in VASP (3 atoms): 129 s on 16 vCPUs (Intel Xeon).", "RPBE bands of a film, in VASP, 2 runs (15 to 16 atoms): 1,090 to 2,824 s each on 16 vCPUs (AMD EPYC).", "RPBE single point of a bulk crystal, in VASP (3 atoms): 82 s on 16 vCPUs (Intel Xeon).", "PBEsol bands with spin–orbit coupling of a film, in VASP, 2 runs (15 to 16 atoms): 3,858 to 4,075 s each on 16 vCPUs (Intel Xeon).", "r²SCAN relaxation of a molecule, in VASP, 2 runs (2 atoms): 22 to 31 s each on 16 vCPUs (AMD EPYC).", "r²SCAN single point of a molecule, in VASP (2 atoms): 42 s on 16 vCPUs (AMD EPYC).", "PBEsol single point of a film, in VASP, 2 runs (15 to 16 atoms): 166 to 757 s each on 16 vCPUs (AMD EPYC).", "PBEsol relaxation of a molecule, in VASP, 2 runs (2 atoms): 6 to 47 s each on 16 vCPUs (AMD EPYC).", "PBEsol single point of a molecule, in VASP (2 atoms): 12 s on 16 vCPUs (AMD EPYC).", "RPBE single point of a film, in VASP, 2 runs (15 to 16 atoms): 260 to 648 s each on 16 vCPUs (AMD EPYC).", "RPBE relaxation of a molecule, in VASP, 2 runs (2 atoms): 8 to 17 s each on 16 vCPUs (AMD EPYC).", "RPBE single point of a molecule, in VASP (2 atoms): 12 s on 16 vCPUs (AMD EPYC)."]}